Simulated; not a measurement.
{"formula": "Fe2O3", "space_group": "Ia-3", "property": "lattice thermal conductivity", "of": {"temperature_K": 600}, "method": {"name": "the phonons' Boltzmann equation with three-phonon, four-phonon and isotope scattering but none by spins, and wave-like tunnelling between branches, on forces from r²SCAN+U", "program": "The DFT code, phono3py 4.13 and FourPhonon 1.3, with our own scripts for the force constants", "known_error": "In our test of r²SCAN near 300 K on 7 crystals with such strongly damped phonons, it was typically a factor of 1.4 from the measured value, and mostly too low. None of those was a metal or a magnet, or held hydrogen."}, "notes": ["The conductivity is a mean over directions, for the perfect lattice as it is at 0 K, whether or not that survives to this temperature.", "The force constants were fitted to the forces in 18 randomly displaced supercells, with Born charges found by perturbation theory with PBEsol+U, on the crystal as relaxed in that, with a U of 3.5 eV on Fe.", "The strongest bonds set the cubic forces' share, which says little of a loosely held atom.", "The carriers' medians are weighted by the heat that each mode carries, and that of the free path needn't be the product of the other two. These medians follow whichever modes still carry the heat, so more scattering can raise them.", "Branches are counted from the lowest at each wavevector.", "The phonons' mesh has 125 wavevectors, and a listed mode's share of the heat is that of all its equivalent wavevectors together. The modes nearest Γ also stand for the longer waves that the mesh misses, so their shares, and those of the lowest frequencies, depend on the mesh.", "Tunnelling between branches is in the conductivity, and is left out of the shares of the heat and of the medians.", "The grains' walls are taken to scatter every phonon.", "An element's sites are numbered in the order in which the structure lists them.", "The heat capacity and the diffusivity too are the vibrations' alone.", "Wavevectors q are in the reciprocal axes of the conventional cell.", "The remaining notes are on the crystal's structure and ground state.", "A real form can lie above another if it is made at high pressure or temperature. DFT can also misrank two forms, as r²SCAN puts rutile above anatase, and hcp Co above bcc.", "In our tests on oxides, the gap in r²SCAN with a U missed measured ones by 0.5 eV on average, and was about as often too wide as too narrow.", "r²SCAN+U can choose the wrong magnetic order, or give one to a crystal that really has none."], "caution": "Some of these results are doubtful; see the notes after them.", "values": {"conductivity_W_per_m_K": 5.3, "isotopically_pure_conductivity_W_per_m_K": 5.3, "conductivity_in_100_nm_grains_W_per_m_K": 4.1, "frequency_below_which_heat_is_carried_in_100_nm_grains_cm-1": {"50%": 79, "90%": 216}, "percent_of_heat_by_the_lowest_three_branches_in_100_nm_grains": 66, "lattice_thermal_diffusivity_mm2_per_s": 1.4, "isochoric_heat_capacity_MJ_per_m3_K": 3.69, "heat_carriers": {"median_free_path_nm": 30, "median_speed_km_per_s": 3.9, "median_lifetime_ps": 5.3, "percent_of_heat_capacity_that_carries_half_the_heat": 0.39}, "frequency_below_which_heat_is_carried_cm-1": {"50%": 73, "90%": 179}, "percent_of_heat_by_frequency_cm-1": {"0 to 50": 30, "50 to 100": 37, "100 to 150": 19, "150 to 200": 5, "200 to 250": 3, "250 to 300": 1, "over 300": 4}, "percent_of_heat_by_branch": {"1": 35, "2": 19, "3": 22, "4": 2, "5": 5, "6": 1, "7 to 120": 17}, "modes_that_carry_the_most_heat": [{"branch": 1, "at": "q = (1/5, 1/5, 0)", "equivalent_wavevectors": 12, "frequency_cm-1": 40, "speed_km_per_s": 4.0, "lifetime_ps": 33, "percent_of_heat": 23.3}, {"branch": 3, "at": "q = (1/5, 1/5, 0)", "equivalent_wavevectors": 12, "frequency_cm-1": 78, "speed_km_per_s": 7.5, "lifetime_ps": 5.6, "percent_of_heat": 14.1}, {"branch": 2, "at": "q = (1/5, 1/5, 0)", "equivalent_wavevectors": 12, "frequency_cm-1": 41, "speed_km_per_s": 4.0, "lifetime_ps": 9.7, "percent_of_heat": 7.1}, {"branch": 2, "at": "q = (2/5, 1/5, 1/5)", "equivalent_wavevectors": 24, "frequency_cm-1": 69, "speed_km_per_s": 3.8, "lifetime_ps": 6.8, "percent_of_heat": 6.6}, {"branch": 3, "at": "q = (2/5, 0, 0)", "equivalent_wavevectors": 6, "frequency_cm-1": 110, "speed_km_per_s": 7.4, "lifetime_ps": 4.9, "percent_of_heat": 5.0}, {"branch": 5, "at": "q = (2/5, 1/5, 1/5)", "equivalent_wavevectors": 24, "frequency_cm-1": 131, "speed_km_per_s": 6.4, "lifetime_ps": 1.7, "percent_of_heat": 4.5}, {"branch": 1, "at": "q = (2/5, 1/5, 1/5)", "equivalent_wavevectors": 24, "frequency_cm-1": 68, "speed_km_per_s": 3.5, "lifetime_ps": 4.8, "percent_of_heat": 4.0}, {"branch": 1, "at": "q = (2/5, 2/5, 0)", "equivalent_wavevectors": 12, "frequency_cm-1": 78, "speed_km_per_s": 3.6, "lifetime_ps": 8.6, "percent_of_heat": 3.4}], "heat_capacity_weighted_anharmonic_linewidth_percent_of_frequency": 5.1, "cubic_forces_at_classical_thermal_displacements_percent_of_harmonic": 21, "four_phonon_percent_of_heat_carrying_phonons_scattering": 6, "tunnelling_percent_of_conductivity": 28}, "structure": {"cell": {"a": 9.422}, "sites": [["Fe", "8a", 0, 0, 0], ["Fe", "24d", 0.284, 0, 0.25], ["O", "48e", 0.0944, 0.1424, 0.6314]], "relaxed_in": "r²SCAN+U (U = 2.5 eV on Fe)", "starting_structure": "a calculated one from the Materials Project"}, "ground_state": {"method": "r²SCAN+U", "program": "dft", "energy_above_hull_meV_per_atom": 39, "magnetic_order": "antiferromagnetic"}, "notes_on_the_results": {"notes": ["The forces are those of the antiferromagnetic state that was calculated, at 0 K. Its spins then have less symmetry than the crystal, so the fit averages the force constants over their domains, and misses the harmonic forces by 0.5%. Heat that the spins carry is left out, and so is their scattering of phonons. That scattering would lower the lattice's part, above all where the spins are disordered. In our test at 300 K, MnF₂, MnO and MnTe, and NiO and Fe₂O₃ with a U, came out at 0.7 to 1.4 times their measured conductivities, but Cr₂O₃ at 3.4 times.", "The conductivity would be 5% higher without four-phonon scattering, and 1% higher in the relaxation-time approximation.", "Our own correction for the longest sound waves, which phono3py's mesh samples poorly, gives 16% of the conductivity.", "Tunnelling isn't calculated again for the mean values without four-phonon scattering, with one isotope of each element and in grains, but is held at 1.5 W/(m K).", "By the fitted force constants, the lowest optical mode at Γ is 146 cm⁻¹, with 94% of its kinetic energy on Fe (67% on Fe1 and 27% on Fe2); and the lowest mode of the waves that double the cell, at N, is 95 cm⁻¹, moving the atoms mostly across the wavevector, with 76% of its kinetic energy on Fe (55% on Fe2 and 21% on Fe1) and 24% on O.", "At 600 K its phonons are strongly damped. Heat then also shifts their frequencies, which is left out, and can change the value by a third or more.", "A separate calculation of its harmonic spectrum, by frozen waves, found no imaginary mode at its own wavevectors.", "The remaining notes are on the crystal's structure and ground state.", "The crystal lies 39 meV per atom above another structure of this formula, a measured one (COD 2101167) in space group R-3c.", "In its magnetic order, a distortion strains the crystal by up to 0.6% and shifts atoms by up to 0.04 Å, which is averaged out in the structure that is given."]}, "run_times": {"this_property": ["Drawing of randomly displaced supercells: 7 s on 4 vCPUs (Intel Xeon).", "r²SCAN+U single point, 22 runs (spin-polarised): from 81 s (240 atoms, 2 k-points) to 6.5 min (400 atoms, 2 k-points) on 16 vCPUs (AMD EPYC), summing to 77 min.", "PBEsol+U single point, 2 runs (80 atoms, spin-polarised): 40 s (3×3×3 k-mesh) and 85 s (54 k-points) on 16 vCPUs (AMD EPYC).", "PBEsol+U relaxation (80 atoms, 3×3×3 k-mesh, spin-polarised, 6 steps): 95 s on 16 vCPUs (AMD EPYC).", "PBEsol+U single point with band energies, 2 runs (80 atoms, 54 k-points, spin-polarised): 3.0 min (bands at 33 k-points) and 3.9 min (bands at 49 k-points) on 16 vCPUs (AMD EPYC).", "PBEsol+U DFPT permittivity and Born charges with their ground state (80 atoms, 3×3×3 k-mesh, 4×4×4 k-mesh for the field's response in a reduced basis, spin-polarised): 47 min on 32 vCPUs (Intel Xeon).", "phono3py and FourPhonon, phonon Boltzmann transport with three-phonon scattering and randomly sampled four-phonon processes, after a fit of force constants to given forces (40 atoms, 125 three-phonon q-points): 3.1 min on 16 vCPUs (Intel Xeon).", "Together these used 49 vCPU-hours."]}}